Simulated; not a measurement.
{"formula": "Ca2CoGa2", "space_group": "C2/m", "property": "magnetic ground state among collinear orders", "method": {"name": "r²SCAN", "program": "dft", "known_error": "On metals of V to Ni other than oxides and halides in our tests, it told rightly whether a magnet has a net moment or is an antiferromagnet in 82 of 96, made strong magnets' net moments 14% too large on average, and gave moments to 13 of 22 that have no magnetic order. Its competing phases and elements may have used any of our builds. Put on one zero, their energies agreed within 0.13 meV per atom in nine of ten, but about one magnetic run in fifty ended in another state."}, "notes": ["The moments are spins alone, and a site's is that within a sphere whose radius is about 0.4 of its atom's shortest bond.", "r²SCAN puts the magnetic metals Cr, Fe and Co too low in energy beside many of their compounds, so one that has been made can seem unstable, most of all where that element is among its competing phases.", "Plain r²SCAN's moments in the antiferromagnetic metals that we tested were about right where the measured ones are large, but 1 to 2 μB too high where those are about 2 μB or less. Plain r²SCAN also gives moments, small or large, to many metals that have no magnetic order."], "caution": "Some of these results are doubtful; see the notes after them.", "values": {"magnetic_order": "antiferromagnetic", "kind_of_order_is_decided_in_this_method": true, "net_moment_μB_per_formula_unit": 0.0, "site_moments_μB": {"Co": [1.51, -1.51]}, "list_of_orders": [{"order": "the ground state's order (spins opposed in half of the Co–Co pairs at 3.41 Å, none at 5.21 Å, all at 6.55 Å and all at 6.83 Å)", "energy_meV_per_magnetic_atom": -26}, {"order": "spins opposed in half of the Co–Co pairs at 3.41 Å, none at 5.21 Å, none at 6.55 Å and all at 6.83 Å", "energy_meV_per_magnetic_atom": -17.3}, {"order": "spins opposed in half of the Co–Co pairs at 3.41 Å, none at 5.21 Å, all at 6.55 Å and 2/3 at 6.83 Å", "energy_meV_per_magnetic_atom": -16.2}, {"order": "spins opposed in all of the Co–Co pairs at 3.41 Å, all at 5.21 Å, all at 6.55 Å and all at 6.83 Å", "energy_meV_per_magnetic_atom": -11.6}, {"order": "parallel spins", "energy_meV_per_magnetic_atom": 0}]}, "structure": {"cell": {"a": 10.543, "b": 4.42, "c": 10.738, "beta": 119.58}, "sites": [["Ca", "4i", -0.0016, 0, 0.1659], ["Ca", "4i", 0.1956, 0, 0.6103], ["Co", "4i", 0.2806, 0, 0.1318], ["Ga", "4i", 0.3355, 0, 0.934], ["Ga", "4i", 0.4907, 0, 0.3718]], "relaxed_in": "r²SCAN", "starting_structure": "a calculated one from the Alexandria database"}, "ground_state": {"method": "r²SCAN", "program": "dft", "energy_above_hull_meV_per_atom": 99}, "notes_on_the_results": {"notes": ["By their coarse meshes of k-points, the list's energies can be several meV off.", "Spins are opposed in half of the Co–Co pairs at 3.39 Å and in all at 4.42 Å. The spins form (110) layers 1.8 to 2.2 Å apart, two up and two down.", "This is the lowest state found from 14 collinear starts. The list's distances and energies, per Co, are from rougher runs with fewer k-points, on the structure relaxed from parallel spins. With the two compared states relaxed and with the full k-points, this state lies 35 meV per Co below parallel spins. The list leaves out further states, from −6.6 up.", "In its magnetic order, a distortion shifts atoms by up to 0.02 Å, which is averaged out in the structure that is given."]}}